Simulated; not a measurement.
{"material": "amorphous Ga₀.₇Tb₀.₃O₁.₅ on 4H-SiC", "family": "amorphous insulators on GaN and silicon carbide", "design": {"channel": "4H-SiC", "host": "Ga", "guest": "Tb", "share": 0.3, "nitrogen": 0}, "what": "one periodic stack of amorphous Ga₀.₇Tb₀.₃O₁.₅ and 4H-SiC(0001), with two interfaces", "formula": "Ga28Tb12C120H24O72Si120", "method": "Quenched from the melt with the learned potential PET-MAD, and partly relaxed in r²SCAN (our DFT code) with the channel's inner planes held. The barriers use this stack's line-up, HSE06 edges for the channel, and dielectric-dependent PBE0 edges for the vibrating glass. The channel is two mirrored halves, whose backs are capped with hydrogen and face each other across a gap.", "check_against_measurements": {"summary": "Barriers for holes were compared with 18 photoemission values from three groups, mostly of simple oxides on GaN. A change of insulator within one group's values was 0.63 eV off, against 1.03 eV for predicting no change, but among the metal oxides alone it was hardly better than predicting no change. Barriers for electrons failed the same check (1.6 eV off, no better than no change), and oxynitrides, the interface's own dipole and the other properties are unchecked.", "properties": {"barrier for holes": {"bar": "missed, with an error in a change of 0.63 eV, where 0.5 was allowed and predicting no change gives 1.03", "least_change_taken_as_resolved": "0.65 eV"}}, "failed": {"barrier for electrons": "an error in a change of 1.63 eV, against a bar of 0.50 and 1.60 for predicting no change"}}, "known_limit": "Against 12 measured cases on GaN and SiC, ten of this method's conduction edges were within about 0.8 eV, as often high as low. MgO's was about 3 eV too low, and that of an oxide of Al and Ti 1.5 eV too high. So a change in the barrier for electrons between insulators was no better than predicting none. Where our DFT code holds a lanthanide's 4f shell in the core, it uses pslibrary's PAW files with an added f projector. That projector was set by agreement with VASP, so a repeat in VASP isn't wholly independent.", "caveats": ["The learned potential treated Tb as Y. DFT has Tb with its 4f shell in the core, so the edges leave out any 4f levels.", "By our own rule, a cell is partly crystallised if its cations' strongest Bragg peak is over half a perfect crystal's. Glassy ones have 0.15 to 0.4 of it, and some lie between.", "The hybrid's gaps of these glasses can miss those of real films by about 2 eV either way. Silica's is 9.9 eV against a measured 8.9 (Afanas'ev and Stesmans, 2000), and MgO's barriers on GaN are 2.3 eV for holes and 0.1 for electrons, against a measured 1.2 and 2.8 (Supardan and colleagues, 2019)."], "quench_ps": 14.1, "partly_crystallised": false, "strongest_bragg_peak_of_the_cations": 0.377, "barriers_ev": {"electrons": -0.23, "holes": 2.196}, "r2scan_gap_at_one_k_point_ev": 2.352, "largest_force_left_ev_angstrom": 0.647, "structure_from_learned_potential": {"lattice_angstrom": [[9.228, 5.328, 0.0], [-9.228, 5.328, 0.0], [0.0, 0.0, 43.799]], "sites_fractional": [["Si", 0.9997, 0.5014, 0.626], ["Si", 0.1664, 0.8353, 0.6257], ["Si", 0.9981, 0.9979, 0.6262], ["Si", 0.1633, 0.3304, 0.6267], ["Si", 0.3294, 0.6644, 0.6261], ["Si", 0.3335, 0.1667, 0.6269], ["Si", 0.497, 0.4959, 0.6278], ["Si", 0.6645, 0.8348, 0.6267], ["Si", 0.4979, 0.9985, 0.6255], ["Si", 0.6669, 0.3338, 0.6253], ["Si", 0.8319, 0.6629, 0.6269], ["Si", 0.8287, 0.1656, 0.6255], ["C", 0.1658, 0.6671, 0.6114], ["C", 0.3328, 0.0008, 0.6115], ["C", 0.1665, 0.1653, 0.612], ["C", 0.3327, 0.499, 0.6124], ["C", 0.497, 0.8314, 0.6118], ["C", 0.4995, 0.3334, 0.612], ["C", 0.6644, 0.6655, 0.6132], ["C", 0.831, 0.9996, 0.6115], ["C", 0.6632, 0.1659, 0.6112], ["C", 0.8327, 0.4989, 0.6113], ["C", 0.9976, 0.8305, 0.6119], ["C", 0.9974, 0.3329, 0.612], ["Si", 0.1664, 0.6667, 0.5683], ["Si", 0.3331, 0.0004, 0.5684], ["Si", 0.1666, 0.1664, 0.5688], ["Si", 0.3335, 0.4998, 0.5688], ["Si", 0.4993, 0.8327, 0.5684], ["Si", 0.4996, 0.3335, 0.5686], ["Si", 0.6661, 0.6664, 0.5691], ["Si", 0.8328, 0.9998, 0.5685], ["Si", 0.666, 0.1665, 0.5681], ["Si", 0.8333, 0.4999, 0.5683], ["Si", 0.9993, 0.8326, 0.5686], ["Si", 0.9995, 0.3332, 0.5686], ["C", 0.1667, 0.5, 0.5539], ["C", 0.3333, 0.8333, 0.5539], ["C", 0.1667, 1.0, 0.5539], ["C", 0.3333, 0.3333, 0.5539], ["C", 0.5, 0.6667, 0.5539], ["C", 0.5, 0.1667, 0.5539], ["C", 0.6667, 0.5, 0.5539], ["C", 0.8333, 0.8333, 0.5539], ["C", 0.6667, 1.0, 0.5539], ["C", 0.8333, 0.3333, 0.5539], ["C", 0.0, 0.6667, 0.5539], ["C", 0.0, 0.1667, 0.5539], ["Si", 0.1667, 0.5, 0.5107], ["Si", 0.3333, 0.8333, 0.5107], ["Si", 0.1667, 1.0, 0.5107], ["Si", 0.3333, 0.3333, 0.5107], ["Si", 0.5, 0.6667, 0.5107], ["Si", 0.5, 0.1667, 0.5107], ["Si", 0.6667, 0.5, 0.5107], ["Si", 0.8333, 0.8333, 0.5107], ["Si", 0.6667, 1.0, 0.5107], ["Si", 0.8333, 0.3333, 0.5107], ["Si", 0.0, 0.6667, 0.5107], ["Si", 0.0, 0.1667, 0.5107], ["C", 0.1667, 0.6667, 0.4963], ["C", 0.3333, 0.0, 0.4963], ["C", 0.1667, 0.1667, 0.4963], ["C", 0.3333, 0.5, 0.4963], ["C", 0.5, 0.8333, 0.4963], ["C", 0.5, 0.3333, 0.4963], ["C", 0.6667, 0.6667, 0.4963], ["C", 0.8333, 0.0, 0.4963], ["C", 0.6667, 0.1667, 0.4963], ["C", 0.8333, 0.5, 0.4963], ["C", 0.0, 0.8333, 0.4963], ["C", 0.0, 0.3333, 0.4963], ["Si", 0.1667, 0.6667, 0.4532], ["Si", 0.3333, 0.0, 0.4532], ["Si", 0.1667, 0.1667, 0.4532], ["Si", 0.3333, 0.5, 0.4532], ["Si", 0.5, 0.8333, 0.4532], ["Si", 0.5, 0.3333, 0.4532], ["Si", 0.6667, 0.6667, 0.4532], ["Si", 0.8333, 0.0, 0.4532], ["Si", 0.6667, 0.1667, 0.4532], ["Si", 0.8333, 0.5, 0.4532], ["Si", 0.0, 0.8333, 0.4532], ["Si", 0.0, 0.3333, 0.4532], ["C", 1.0, 0.5, 0.439], ["C", 0.1667, 0.8333, 0.439], ["C", 0.0, 0.0, 0.439], ["C", 0.1667, 0.3333, 0.439], ["C", 0.3333, 0.6667, 0.439], ["C", 0.3333, 0.1667, 0.439], ["C", 0.5, 0.5, 0.439], ["C", 0.6667, 0.8333, 0.439], ["C", 0.5, 1.0, 0.439], ["C", 0.6667, 0.3333, 0.439], ["C", 0.8333, 0.6667, 0.439], ["C", 0.8333, 0.1667, 0.439], ["Si", 1.0, 0.5, 0.3957], ["Si", 0.1667, 0.8333, 0.3957], ["Si", 0.0, 0.0, 0.3957], ["Si", 0.1667, 0.3333, 0.3957], ["Si", 0.3333, 0.6667, 0.3957], ["Si", 0.3333, 0.1667, 0.3957], ["Si", 0.5, 0.5, 0.3957], ["Si", 0.6667, 0.8333, 0.3957], ["Si", 0.5, 1.0, 0.3957], ["Si", 0.6667, 0.3333, 0.3957], ["Si", 0.8333, 0.6667, 0.3957], ["Si", 0.8333, 0.1667, 0.3957], ["C", 0.1667, 0.6667, 0.3813], ["C", 0.3333, 0.0, 0.3813], ["C", 0.1667, 0.1667, 0.3813], ["C", 0.3333, 0.5, 0.3813], ["C", 0.5, 0.8333, 0.3813], ["C", 0.5, 0.3333, 0.3813], ["C", 0.6667, 0.6667, 0.3813], ["C", 0.8333, 0.0, 0.3813], ["C", 0.6667, 0.1667, 0.3813], ["C", 0.8333, 0.5, 0.3813], ["C", 0.0, 0.8333, 0.3813], ["C", 0.0, 0.3333, 0.3813], ["H", 0.1667, 0.6667, 0.3569], ["H", 0.3333, 0.0, 0.3569], ["H", 0.1667, 0.1667, 0.3569], ["H", 0.3333, 0.5, 0.3569], ["H", 0.5, 0.8333, 0.3569], ["H", 0.5, 0.3333, 0.3569], ["H", 0.6667, 0.6667, 0.3569], ["H", 0.8333, 0.0, 0.3569], ["H", 0.6667, 0.1667, 0.3569], ["H", 0.8333, 0.5, 0.3569], ["H", 0.0, 0.8333, 0.3569], ["H", 0.0, 0.3333, 0.3569], ["Si", 0.9997, 0.5028, 0.9993], ["Si", 0.1693, 0.8371, 0.0002], ["Si", 0.9985, 0.0041, 0.9981], ["Si", 0.1693, 0.3374, 0.9968], ["Si", 0.3387, 0.6726, 0.9986], ["Si", 0.3337, 0.1682, 0.0002], ["Si", 0.5032, 0.5046, 0.9993], ["Si", 0.6679, 0.8348, 0.0008], ["Si", 0.5064, 0.0028, 0.0033], ["Si", 0.6692, 0.336, 0.0008], ["Si", 0.8341, 0.6679, 0.0004], ["Si", 0.8351, 0.1693, 0.0002], ["C", 0.1688, 0.6688, 0.0134], ["C", 0.3361, 0.0024, 0.0149], ["C", 0.1671, 0.1698, 0.013], ["C", 0.3351, 0.5032, 0.0128], ["C", 0.5025, 0.8344, 0.0153], ["C", 0.5012, 0.3361, 0.0138], ["C", 0.6685, 0.6691, 0.0147], ["C", 0.8334, 0.002, 0.0144], ["C", 0.6706, 0.1713, 0.0154], ["C", 0.8346, 0.5022, 0.0148], ["C", 0.0016, 0.837, 0.0132], ["C", 0.0029, 0.3366, 0.013], ["Si", 0.1669, 0.6667, 0.057], ["Si", 0.3333, 0.0003, 0.0579], ["Si", 0.1664, 0.1675, 0.0567], ["Si", 0.3332, 0.5003, 0.0566], ["Si", 0.5002, 0.8328, 0.058], ["Si", 0.5, 0.334, 0.0573], ["Si", 0.6668, 0.6669, 0.0576], ["Si", 0.8335, 0.0003, 0.0574], ["Si", 0.6677, 0.1678, 0.0581], ["Si", 0.8337, 0.5003, 0.0576], ["Si", 0.0002, 0.8342, 0.0569], ["Si", 0.0011, 0.334, 0.0567], ["C", 0.1667, 0.5, 0.0717], ["C", 0.3333, 0.8333, 0.0717], ["C", 0.1667, 1.0, 0.0717], ["C", 0.3333, 0.3333, 0.0717], ["C", 0.5, 0.6667, 0.0717], ["C", 0.5, 0.1667, 0.0717], ["C", 0.6667, 0.5, 0.0717], ["C", 0.8333, 0.8333, 0.0717], ["C", 0.6667, 1.0, 0.0717], ["C", 0.8333, 0.3333, 0.0717], ["C", 0.0, 0.6667, 0.0717], ["C", 0.0, 0.1667, 0.0717], ["Si", 0.1667, 0.5, 0.115], ["Si", 0.3333, 0.8333, 0.115], ["Si", 0.1667, 1.0, 0.115], ["Si", 0.3333, 0.3333, 0.115], ["Si", 0.5, 0.6667, 0.115], ["Si", 0.5, 0.1667, 0.115], ["Si", 0.6667, 0.5, 0.115], ["Si", 0.8333, 0.8333, 0.115], ["Si", 0.6667, 1.0, 0.115], ["Si", 0.8333, 0.3333, 0.115], ["Si", 0.0, 0.6667, 0.115], ["Si", 0.0, 0.1667, 0.115], ["C", 0.1667, 0.6667, 0.1294], ["C", 0.3333, 0.0, 0.1294], ["C", 0.1667, 0.1667, 0.1294], ["C", 0.3333, 0.5, 0.1294], ["C", 0.5, 0.8333, 0.1294], ["C", 0.5, 0.3333, 0.1294], ["C", 0.6667, 0.6667, 0.1294], ["C", 0.8333, 0.0, 0.1294], ["C", 0.6667, 0.1667, 0.1294], ["C", 0.8333, 0.5, 0.1294], ["C", 0.0, 0.8333, 0.1294], ["C", 0.0, 0.3333, 0.1294], ["Si", 0.1667, 0.6667, 0.1725], ["Si", 0.3333, 0.0, 0.1725], ["Si", 0.1667, 0.1667, 0.1725], ["Si", 0.3333, 0.5, 0.1725], ["Si", 0.5, 0.8333, 0.1725], ["Si", 0.5, 0.3333, 0.1725], ["Si", 0.6667, 0.6667, 0.1725], ["Si", 0.8333, 0.0, 0.1725], ["Si", 0.6667, 0.1667, 0.1725], ["Si", 0.8333, 0.5, 0.1725], ["Si", 0.0, 0.8333, 0.1725], ["Si", 0.0, 0.3333, 0.1725], ["C", 1.0, 0.5, 0.1867], ["C", 0.1667, 0.8333, 0.1867], ["C", 0.0, 0.0, 0.1867], ["C", 0.1667, 0.3333, 0.1867], ["C", 0.3333, 0.6667, 0.1867], ["C", 0.3333, 0.1667, 0.1867], ["C", 0.5, 0.5, 0.1867], ["C", 0.6667, 0.8333, 0.1867], ["C", 0.5, 1.0, 0.1867], ["C", 0.6667, 0.3333, 0.1867], ["C", 0.8333, 0.6667, 0.1867], ["C", 0.8333, 0.1667, 0.1867], ["Si", 1.0, 0.5, 0.2299], ["Si", 0.1667, 0.8333, 0.2299], ["Si", 0.0, 0.0, 0.2299], ["Si", 0.1667, 0.3333, 0.2299], ["Si", 0.3333, 0.6667, 0.2299], ["Si", 0.3333, 0.1667, 0.2299], ["Si", 0.5, 0.5, 0.2299], ["Si", 0.6667, 0.8333, 0.2299], ["Si", 0.5, 1.0, 0.2299], ["Si", 0.6667, 0.3333, 0.2299], ["Si", 0.8333, 0.6667, 0.2299], ["Si", 0.8333, 0.1667, 0.2299], ["C", 0.1667, 0.6667, 0.2443], ["C", 0.3333, 0.0, 0.2443], ["C", 0.1667, 0.1667, 0.2443], ["C", 0.3333, 0.5, 0.2443], ["C", 0.5, 0.8333, 0.2443], ["C", 0.5, 0.3333, 0.2443], ["C", 0.6667, 0.6667, 0.2443], ["C", 0.8333, 0.0, 0.2443], ["C", 0.6667, 0.1667, 0.2443], ["C", 0.8333, 0.5, 0.2443], ["C", 0.0, 0.8333, 0.2443], ["C", 0.0, 0.3333, 0.2443], ["H", 0.1667, 0.6667, 0.2688], ["H", 0.3333, 0.0, 0.2688], ["H", 0.1667, 0.1667, 0.2688], ["H", 0.3333, 0.5, 0.2688], ["H", 0.5, 0.8333, 0.2688], ["H", 0.5, 0.3333, 0.2688], ["H", 0.6667, 0.6667, 0.2688], ["H", 0.8333, 0.0, 0.2688], ["H", 0.6667, 0.1667, 0.2688], ["H", 0.8333, 0.5, 0.2688], ["H", 0.0, 0.8333, 0.2688], ["H", 0.0, 0.3333, 0.2688], ["O", 0.8105, 0.1597, 0.6628], ["O", 0.9995, 0.6596, 0.7118], ["O", 0.148, 0.8756, 0.8825], ["O", 0.0041, 0.5213, 0.6636], ["O", 0.6889, 0.0154, 0.9168], ["O", 0.8284, 0.714, 0.8626], ["Tb", 0.6751, 0.6804, 0.6965], ["Ga", 0.6807, 0.175, 0.937], ["O", 0.9427, 0.4527, 0.7717], ["O", 0.2279, 0.6803, 0.7853], ["O", 0.8211, 0.1482, 0.7601], ["O", 0.9852, 0.0095, 0.9614], ["Ga", 0.8647, 0.0285, 0.9336], ["O", 0.4948, 0.1466, 0.9203], ["O", 0.352, 0.6941, 0.9613], ["O", 0.3207, 0.8359, 0.7095], ["O", 0.6741, 0.4841, 0.7167], ["Ga", 0.6785, 0.6752, 0.9389], ["O", 0.6066, 0.0666, 0.8579], ["Ga", 0.9717, 0.3372, 0.7389], ["Tb", 0.7314, 0.4773, 0.864], ["O", 0.2504, 0.1012, 0.8458], ["O", 0.4924, 0.4816, 0.6662], ["Ga", 0.1477, 0.3389, 0.9182], ["Tb", 0.1591, 0.6204, 0.8355], ["Ga", 0.8398, 0.3691, 0.8074], ["O", 0.7883, 0.3293, 0.9086], ["Tb", 0.2047, 0.1766, 0.752], ["O", 0.6555, 0.8374, 0.6644], ["O", 0.3715, 0.8713, 0.9155], ["Ga", 0.0835, 0.6317, 0.7541], ["O", 0.1763, 0.3444, 0.9596], ["O", 0.1868, 0.0149, 0.7175], ["O", 0.8263, 0.3267, 0.7118], ["O", 0.5273, 0.557, 0.858], ["O", 0.3508, 0.1692, 0.6645], ["O", 0.1085, 0.3156, 0.7765], ["O", 0.3273, 0.8972, 0.8283], ["O", 0.0038, 0.0155, 0.7881], ["Tb", 0.2836, 0.4622, 0.7007], ["Tb", 0.8338, 0.211, 0.8724], ["Ga", 0.675, 0.7387, 0.8731], ["O", 0.388, 0.351, 0.7262], ["O", 0.3579, 0.3122, 0.7917], ["Tb", 0.412, 0.0557, 0.8748], ["O", 0.5064, 0.1669, 0.7088], ["Ga", 0.6673, 0.1701, 0.6891], ["O", 0.9801, 0.1799, 0.905], ["O", 0.6841, 0.4002, 0.8085], ["O", 0.8214, 0.6543, 0.963], ["O", 0.6786, 0.5249, 0.9141], ["Ga", 0.4994, 0.3286, 0.6935], ["Ga", 0.5191, 0.8426, 0.9335], ["O", 0.5168, 0.513, 0.9619], ["Ga", 0.3743, 0.5704, 0.8801], ["Ga", 0.6151, 0.7488, 0.7999], ["O", 0.5392, 0.7023, 0.9081], ["Ga", 0.9418, 0.8148, 0.79], ["O", 0.0564, 0.7946, 0.7609], ["O", 0.6779, 0.3344, 0.9627], ["O", 0.3782, 0.7253, 0.8581], ["O", 0.8214, 0.6424, 0.6642], ["O", 0.9598, 0.6283, 0.9091], ["Ga", 0.6231, 0.0407, 0.7545], ["O", 0.1787, 0.8431, 0.6632], ["Ga", 0.9569, 0.7894, 0.8951], ["O", 0.9908, 0.9922, 0.6627], ["Tb", 0.1677, 0.6711, 0.9285], ["O", 0.6738, 0.3365, 0.6637], ["Tb", 0.5798, 0.4532, 0.7689], ["O", 0.8254, 0.164, 0.9627], ["O", 0.3382, 0.1591, 0.9628], ["O", 0.4678, 0.5838, 0.783], ["Tb", 0.8981, 0.0618, 0.6958], ["O", 0.7461, 0.7015, 0.7845], ["Ga", 0.154, 0.9131, 0.84], ["O", 0.862, 0.2079, 0.8209], ["O", 0.3109, 0.3635, 0.8967], ["O", 0.0681, 0.239, 0.722], ["O", 0.645, 0.0007, 0.7139], ["O", 0.6607, 0.8254, 0.9625], ["Ga", 0.1618, 0.6798, 0.6871], ["O", 0.5013, 0.9968, 0.6635], ["Ga", 0.8371, 0.4928, 0.6911], ["Tb", 0.3619, 0.3259, 0.8444], ["O", 0.1609, 0.3324, 0.6631], ["O", 0.0246, 0.7561, 0.8204], ["O", 0.827, 0.8433, 0.9125], ["O", 0.5546, 0.8876, 0.7929], ["O", 0.46, 0.0428, 0.766], ["Ga", 0.2824, 0.4484, 0.7937], ["O", 0.1853, 0.8501, 0.9624], ["O", 0.483, 0.6775, 0.7133], ["O", 0.8604, 0.8596, 0.7202], ["O", 0.2342, 0.4537, 0.8341], ["O", 0.6752, 0.844, 0.8389], ["Ga", 0.9402, 0.1479, 0.7915], ["O", 0.5185, 0.0057, 0.9656], ["O", 0.138, 0.5306, 0.7252], ["O", 0.9914, 0.5129, 0.9618], ["O", 0.3192, 0.6638, 0.6644], ["Ga", 0.8253, 0.4945, 0.9366], ["Ga", 0.02, 0.8406, 0.721], ["Ga", 0.5264, 0.8917, 0.8392], ["O", 0.9194, 0.4481, 0.8469], ["Ga", 0.4865, 0.8324, 0.6926], ["O", 0.5139, 0.2932, 0.8719], ["Tb", 0.4678, 0.3384, 0.9252], ["Ga", 0.3623, 0.8751, 0.7865], ["O", 0.1891, 0.5164, 0.8991], ["Ga", 0.357, 0.0012, 0.9457], ["Ga", 0.3288, 0.0083, 0.6921]]}, "structure_after_r2scan": {"lattice_angstrom": [[9.228, 5.328, 0.0], [-9.228, 5.328, 0.0], [0.0, 0.0, 43.799]], "sites_fractional": [["Si", 0.9995, 0.4988, 0.6255], ["Si", 0.166, 0.8329, 0.6254], ["Si", 0.9981, 0.9956, 0.626], ["Si", 0.1631, 0.3284, 0.6265], ["Si", 0.3289, 0.6619, 0.6256], ["Si", 0.3344, 0.164, 0.6272], ["Si", 0.4963, 0.493, 0.6277], ["Si", 0.664, 0.8315, 0.6261], ["Si", 0.4975, 0.9962, 0.6246], ["Si", 0.6661, 0.3308, 0.6246], ["Si", 0.8313, 0.6599, 0.6266], ["Si", 0.8302, 0.1631, 0.6242], ["C", 0.1654, 0.6651, 0.6112], ["C", 0.3322, 0.9987, 0.6114], ["C", 0.1673, 0.1635, 0.6123], ["C", 0.3323, 0.4968, 0.6124], ["C", 0.4967, 0.8292, 0.6115], ["C", 0.499, 0.3307, 0.612], ["C", 0.6641, 0.6628, 0.6131], ["C", 0.8312, 0.9967, 0.6111], ["C", 0.6636, 0.1638, 0.6107], ["C", 0.8322, 0.4961, 0.6111], ["C", 0.9973, 0.8282, 0.6118], ["C", 0.9981, 0.3313, 0.6115], ["Si", 0.1664, 0.6663, 0.5682], ["Si", 0.3328, 0.0001, 0.5683], ["Si", 0.1671, 0.1661, 0.5689], ["Si", 0.3336, 0.4995, 0.5688], ["Si", 0.4993, 0.8323, 0.5683], ["Si", 0.4994, 0.3329, 0.5685], ["Si", 0.666, 0.6659, 0.569], ["Si", 0.833, 0.9992, 0.5683], ["Si", 0.666, 0.1663, 0.5678], ["Si", 0.8333, 0.4994, 0.5681], ["Si", 0.9993, 0.8322, 0.5686], ["Si", 0.9998, 0.3331, 0.5684], ["C", 0.1667, 0.5, 0.5539], ["C", 0.3333, 0.8333, 0.5539], ["C", 0.1667, 1.0, 0.5539], ["C", 0.3333, 0.3333, 0.5539], ["C", 0.5, 0.6667, 0.5539], ["C", 0.5, 0.1667, 0.5539], ["C", 0.6667, 0.5, 0.5539], ["C", 0.8333, 0.8333, 0.5539], ["C", 0.6667, 1.0, 0.5539], ["C", 0.8333, 0.3333, 0.5539], ["C", 0.0, 0.6667, 0.5539], ["C", 0.0, 0.1667, 0.5539], ["Si", 0.1667, 0.5, 0.5107], ["Si", 0.3333, 0.8333, 0.5107], ["Si", 0.1667, 1.0, 0.5107], ["Si", 0.3333, 0.3333, 0.5107], ["Si", 0.5, 0.6667, 0.5107], ["Si", 0.5, 0.1667, 0.5107], ["Si", 0.6667, 0.5, 0.5107], ["Si", 0.8333, 0.8333, 0.5107], ["Si", 0.6667, 1.0, 0.5107], ["Si", 0.8333, 0.3333, 0.5107], ["Si", 0.0, 0.6667, 0.5107], ["Si", 0.0, 0.1667, 0.5107], ["C", 0.1667, 0.6667, 0.4963], ["C", 0.3333, 0.0, 0.4963], ["C", 0.1667, 0.1667, 0.4963], ["C", 0.3333, 0.5, 0.4963], ["C", 0.5, 0.8333, 0.4963], ["C", 0.5, 0.3333, 0.4963], ["C", 0.6667, 0.6667, 0.4963], ["C", 0.8333, 0.0, 0.4963], ["C", 0.6667, 0.1667, 0.4963], ["C", 0.8333, 0.5, 0.4963], ["C", 0.0, 0.8333, 0.4963], ["C", 0.0, 0.3333, 0.4963], ["Si", 0.1667, 0.6667, 0.4532], ["Si", 0.3333, 0.0, 0.4532], ["Si", 0.1667, 0.1667, 0.4532], ["Si", 0.3333, 0.5, 0.4532], ["Si", 0.5, 0.8333, 0.4532], ["Si", 0.5, 0.3333, 0.4532], ["Si", 0.6667, 0.6667, 0.4532], ["Si", 0.8333, 0.0, 0.4532], ["Si", 0.6667, 0.1667, 0.4532], ["Si", 0.8333, 0.5, 0.4532], ["Si", 0.0, 0.8333, 0.4532], ["Si", 0.0, 0.3333, 0.4532], ["C", 1.0, 0.5, 0.439], ["C", 0.1667, 0.8333, 0.439], ["C", 0.0, 0.0, 0.439], ["C", 0.1667, 0.3333, 0.439], ["C", 0.3333, 0.6667, 0.439], ["C", 0.3333, 0.1667, 0.439], ["C", 0.5, 0.5, 0.439], ["C", 0.6667, 0.8333, 0.439], ["C", 0.5, 1.0, 0.439], ["C", 0.6667, 0.3333, 0.439], ["C", 0.8333, 0.6667, 0.439], ["C", 0.8333, 0.1667, 0.439], ["Si", 1.0, 0.5, 0.3957], ["Si", 0.1667, 0.8333, 0.3957], ["Si", 0.0, 0.0, 0.3957], ["Si", 0.1667, 0.3333, 0.3957], ["Si", 0.3333, 0.6667, 0.3957], ["Si", 0.3333, 0.1667, 0.3957], ["Si", 0.5, 0.5, 0.3957], ["Si", 0.6667, 0.8333, 0.3957], ["Si", 0.5, 1.0, 0.3957], ["Si", 0.6667, 0.3333, 0.3957], ["Si", 0.8333, 0.6667, 0.3957], ["Si", 0.8333, 0.1667, 0.3957], ["C", 0.1667, 0.6667, 0.3813], ["C", 0.3333, 0.0, 0.3813], ["C", 0.1667, 0.1667, 0.3813], ["C", 0.3333, 0.5, 0.3813], ["C", 0.5, 0.8333, 0.3813], ["C", 0.5, 0.3333, 0.3813], ["C", 0.6667, 0.6667, 0.3813], ["C", 0.8333, 0.0, 0.3813], ["C", 0.6667, 0.1667, 0.3813], ["C", 0.8333, 0.5, 0.3813], ["C", 0.0, 0.8333, 0.3813], ["C", 0.0, 0.3333, 0.3813], ["H", 0.1667, 0.6667, 0.3569], ["H", 0.3333, 0.0, 0.3569], ["H", 0.1667, 0.1667, 0.3569], ["H", 0.3333, 0.5, 0.3569], ["H", 0.5, 0.8333, 0.3569], ["H", 0.5, 0.3333, 0.3569], ["H", 0.6667, 0.6667, 0.3569], ["H", 0.8333, 0.0, 0.3569], ["H", 0.6667, 0.1667, 0.3569], ["H", 0.8333, 0.5, 0.3569], ["H", 0.0, 0.8333, 0.3569], ["H", 0.0, 0.3333, 0.3569], ["Si", 0.9993, 0.5012, 0.9993], ["Si", 0.1686, 0.8364, 0.0002], ["Si", 0.9985, 0.0029, 0.9984], ["Si", 0.1695, 0.3366, 0.9963], ["Si", 0.3381, 0.6711, 0.9986], ["Si", 0.3331, 0.1671, 0.0003], ["Si", 0.5026, 0.503, 0.9996], ["Si", 0.6676, 0.8334, 0.001], ["Si", 0.5063, 0.0022, 0.0033], ["Si", 0.6685, 0.3341, 0.0009], ["Si", 0.8342, 0.6661, 0.0006], ["Si", 0.8345, 0.168, 0.0], ["C", 0.1683, 0.6679, 0.0132], ["C", 0.336, 0.0015, 0.0149], ["C", 0.167, 0.1692, 0.0129], ["C", 0.3346, 0.502, 0.0127], ["C", 0.5022, 0.8336, 0.0152], ["C", 0.5009, 0.3347, 0.0138], ["C", 0.6686, 0.668, 0.0147], ["C", 0.8332, 0.0011, 0.0143], ["C", 0.6703, 0.1701, 0.0154], ["C", 0.8342, 0.5005, 0.0148], ["C", 0.0011, 0.8358, 0.0133], ["C", 0.0029, 0.3354, 0.0127], ["Si", 0.1669, 0.6665, 0.0569], ["Si", 0.3334, 0.0001, 0.0578], ["Si", 0.1664, 0.1675, 0.0566], ["Si", 0.3329, 0.4999, 0.0566], ["Si", 0.5001, 0.8326, 0.0579], ["Si", 0.5, 0.3336, 0.0573], ["Si", 0.6669, 0.6668, 0.0576], ["Si", 0.8333, 0.0001, 0.0574], ["Si", 0.6678, 0.1676, 0.0581], ["Si", 0.8335, 0.4999, 0.0576], ["Si", 0.0001, 0.8339, 0.057], ["Si", 0.0011, 0.3337, 0.0566], ["C", 0.1667, 0.5, 0.0717], ["C", 0.3333, 0.8333, 0.0717], ["C", 0.1667, 1.0, 0.0717], ["C", 0.3333, 0.3333, 0.0717], ["C", 0.5, 0.6667, 0.0717], ["C", 0.5, 0.1667, 0.0717], ["C", 0.6667, 0.5, 0.0717], ["C", 0.8333, 0.8333, 0.0717], ["C", 0.6667, 1.0, 0.0717], ["C", 0.8333, 0.3333, 0.0717], ["C", 0.0, 0.6667, 0.0717], ["C", 0.0, 0.1667, 0.0717], ["Si", 0.1667, 0.5, 0.115], ["Si", 0.3333, 0.8333, 0.115], ["Si", 0.1667, 1.0, 0.115], ["Si", 0.3333, 0.3333, 0.115], ["Si", 0.5, 0.6667, 0.115], ["Si", 0.5, 0.1667, 0.115], ["Si", 0.6667, 0.5, 0.115], ["Si", 0.8333, 0.8333, 0.115], ["Si", 0.6667, 1.0, 0.115], ["Si", 0.8333, 0.3333, 0.115], ["Si", 0.0, 0.6667, 0.115], ["Si", 0.0, 0.1667, 0.115], ["C", 0.1667, 0.6667, 0.1294], ["C", 0.3333, 0.0, 0.1294], ["C", 0.1667, 0.1667, 0.1294], ["C", 0.3333, 0.5, 0.1294], ["C", 0.5, 0.8333, 0.1294], ["C", 0.5, 0.3333, 0.1294], ["C", 0.6667, 0.6667, 0.1294], ["C", 0.8333, 0.0, 0.1294], ["C", 0.6667, 0.1667, 0.1294], ["C", 0.8333, 0.5, 0.1294], ["C", 0.0, 0.8333, 0.1294], ["C", 0.0, 0.3333, 0.1294], ["Si", 0.1667, 0.6667, 0.1725], ["Si", 0.3333, 0.0, 0.1725], ["Si", 0.1667, 0.1667, 0.1725], ["Si", 0.3333, 0.5, 0.1725], ["Si", 0.5, 0.8333, 0.1725], ["Si", 0.5, 0.3333, 0.1725], ["Si", 0.6667, 0.6667, 0.1725], ["Si", 0.8333, 0.0, 0.1725], ["Si", 0.6667, 0.1667, 0.1725], ["Si", 0.8333, 0.5, 0.1725], ["Si", 0.0, 0.8333, 0.1725], ["Si", 0.0, 0.3333, 0.1725], ["C", 1.0, 0.5, 0.1867], ["C", 0.1667, 0.8333, 0.1867], ["C", 0.0, 0.0, 0.1867], ["C", 0.1667, 0.3333, 0.1867], ["C", 0.3333, 0.6667, 0.1867], ["C", 0.3333, 0.1667, 0.1867], ["C", 0.5, 0.5, 0.1867], ["C", 0.6667, 0.8333, 0.1867], ["C", 0.5, 1.0, 0.1867], ["C", 0.6667, 0.3333, 0.1867], ["C", 0.8333, 0.6667, 0.1867], ["C", 0.8333, 0.1667, 0.1867], ["Si", 1.0, 0.5, 0.2299], ["Si", 0.1667, 0.8333, 0.2299], ["Si", 0.0, 0.0, 0.2299], ["Si", 0.1667, 0.3333, 0.2299], ["Si", 0.3333, 0.6667, 0.2299], ["Si", 0.3333, 0.1667, 0.2299], ["Si", 0.5, 0.5, 0.2299], ["Si", 0.6667, 0.8333, 0.2299], ["Si", 0.5, 1.0, 0.2299], ["Si", 0.6667, 0.3333, 0.2299], ["Si", 0.8333, 0.6667, 0.2299], ["Si", 0.8333, 0.1667, 0.2299], ["C", 0.1667, 0.6667, 0.2443], ["C", 0.3333, 0.0, 0.2443], ["C", 0.1667, 0.1667, 0.2443], ["C", 0.3333, 0.5, 0.2443], ["C", 0.5, 0.8333, 0.2443], ["C", 0.5, 0.3333, 0.2443], ["C", 0.6667, 0.6667, 0.2443], ["C", 0.8333, 0.0, 0.2443], ["C", 0.6667, 0.1667, 0.2443], ["C", 0.8333, 0.5, 0.2443], ["C", 0.0, 0.8333, 0.2443], ["C", 0.0, 0.3333, 0.2443], ["H", 0.1667, 0.6667, 0.2688], ["H", 0.3333, 0.0, 0.2688], ["H", 0.1667, 0.1667, 0.2688], ["H", 0.3333, 0.5, 0.2688], ["H", 0.5, 0.8333, 0.2688], ["H", 0.5, 0.3333, 0.2688], ["H", 0.6667, 0.6667, 0.2688], ["H", 0.8333, 0.0, 0.2688], ["H", 0.6667, 0.1667, 0.2688], ["H", 0.8333, 0.5, 0.2688], ["H", 0.0, 0.8333, 0.2688], ["H", 0.0, 0.3333, 0.2688], ["O", 0.8145, 0.1555, 0.6614], ["O", 1.0, 0.6539, 0.711], ["O", 0.1398, 0.8466, 0.8804], ["O", 0.004, 0.5172, 0.6632], ["O", 0.6854, 0.009, 0.9173], ["O", 0.817, 0.6972, 0.8641], ["Tb", 0.6752, 0.6748, 0.6966], ["Ga", 0.6759, 0.17, 0.9363], ["O", 0.9338, 0.4404, 0.7709], ["O", 0.2211, 0.6539, 0.7885], ["O", 0.8099, 0.1438, 0.7574], ["O", 0.9858, 0.007, 0.9617], ["Ga", 0.8654, 0.0293, 0.935], ["O", 0.4893, 0.1455, 0.9196], ["O", 0.3511, 0.6911, 0.9612], ["O", 0.3237, 0.8297, 0.7085], ["O", 0.6722, 0.4737, 0.7158], ["Ga", 0.6783, 0.6692, 0.9403], ["O", 0.5929, 0.0771, 0.8569], ["Ga", 0.967, 0.3308, 0.7386], ["Tb", 0.7339, 0.4605, 0.8664], ["O", 0.2235, 0.092, 0.8492], ["O", 0.4905, 0.4755, 0.666], ["Ga", 0.1456, 0.3436, 0.9173], ["Tb", 0.1525, 0.6255, 0.8422], ["Ga", 0.8352, 0.3591, 0.8077], ["O", 0.7825, 0.3188, 0.9074], ["Tb", 0.1987, 0.1657, 0.7537], ["O", 0.6527, 0.8303, 0.6638], ["O", 0.3719, 0.8718, 0.9164], ["Ga", 0.0801, 0.6203, 0.7564], ["O", 0.1791, 0.3458, 0.9588], ["O", 0.1886, 0.0036, 0.7189], ["O", 0.8259, 0.3187, 0.7099], ["O", 0.5366, 0.5993, 0.8495], ["O", 0.357, 0.1639, 0.6654], ["O", 0.0971, 0.298, 0.7781], ["O", 0.3037, 0.8871, 0.8283], ["O", 0.983, 0.9963, 0.7867], ["Tb", 0.2823, 0.4532, 0.7011], ["Tb", 0.8238, 0.1772, 0.8713], ["Ga", 0.693, 0.7573, 0.8777], ["O", 0.385, 0.3352, 0.7257], ["O", 0.3536, 0.2855, 0.7916], ["Tb", 0.3954, 0.0467, 0.8748], ["O", 0.5159, 0.1548, 0.7113], ["Ga", 0.6697, 0.164, 0.685], ["O", 0.9835, 0.1755, 0.906], ["O", 0.6782, 0.3864, 0.8082], ["O", 0.8217, 0.6499, 0.9632], ["O", 0.6744, 0.5164, 0.9149], ["Ga", 0.5015, 0.3203, 0.6939], ["Ga", 0.5166, 0.8371, 0.9345], ["O", 0.5158, 0.5107, 0.9622], ["Ga", 0.3742, 0.5752, 0.8796], ["Ga", 0.5711, 0.6807, 0.8092], ["O", 0.5379, 0.693, 0.9087], ["Ga", 0.9178, 0.7948, 0.7904], ["O", 0.0351, 0.771, 0.7618], ["O", 0.676, 0.329, 0.9627], ["O", 0.3813, 0.7393, 0.863], ["O", 0.8192, 0.6354, 0.6638], ["O", 0.9523, 0.6135, 0.9087], ["Ga", 0.6149, 0.0656, 0.7452], ["O", 0.1795, 0.8402, 0.663], ["Ga", 0.9537, 0.7767, 0.8951], ["O", 0.9913, 0.9888, 0.6624], ["Tb", 0.1658, 0.6717, 0.9286], ["O", 0.6702, 0.3284, 0.6633], ["Tb", 0.5675, 0.4347, 0.7692], ["O", 0.824, 0.1613, 0.9625], ["O", 0.3372, 0.1577, 0.9629], ["O", 0.4413, 0.5544, 0.7809], ["Tb", 0.8989, 0.0586, 0.6959], ["O", 0.7204, 0.6772, 0.7881], ["Ga", 0.141, 0.9069, 0.8383], ["O", 0.8499, 0.1941, 0.8195], ["O", 0.3151, 0.3794, 0.8947], ["O", 0.0692, 0.2352, 0.7227], ["O", 0.6486, 0.9943, 0.71], ["O", 0.6601, 0.8225, 0.9626], ["Ga", 0.1614, 0.6762, 0.6866], ["O", 0.501, 0.997, 0.6626], ["Ga", 0.8381, 0.4885, 0.6906], ["Tb", 0.35, 0.3161, 0.8424], ["O", 0.158, 0.3278, 0.663], ["O", 0.0055, 0.7454, 0.8208], ["O", 0.8302, 0.836, 0.9141], ["O", 0.5383, 0.8358, 0.8071], ["O", 0.4608, 0.0039, 0.7687], ["Ga", 0.254, 0.4561, 0.7932], ["O", 0.1841, 0.8501, 0.9624], ["O", 0.4804, 0.6695, 0.7126], ["O", 0.8621, 0.8544, 0.7201], ["O", 0.236, 0.4615, 0.8349], ["O", 0.7309, 0.9225, 0.8579], ["Ga", 0.9183, 0.1278, 0.7897], ["O", 0.5185, 0.0054, 0.9655], ["O", 0.1368, 0.5242, 0.7268], ["O", 0.9909, 0.5091, 0.9617], ["O", 0.3187, 0.6606, 0.664], ["Ga", 0.8218, 0.4851, 0.9374], ["Ga", 0.0188, 0.8312, 0.7221], ["Ga", 0.5513, 0.8946, 0.8477], ["O", 0.9177, 0.4378, 0.8465], ["Ga", 0.4861, 0.8229, 0.6911], ["O", 0.5008, 0.2955, 0.8715], ["Tb", 0.4593, 0.3368, 0.9252], ["Ga", 0.3756, 0.8478, 0.7927], ["O", 0.181, 0.5178, 0.8975], ["Ga", 0.3575, 0.0015, 0.9462], ["Ga", 0.3276, 0.9992, 0.6921]]}, "definitions": "The barrier for holes is the channel's valence edge less the insulator's, and that for electrons is the insulator's conduction edge less the channel's. By our own rule, the glass's valence edge passes over one filled level for every 20 anions, which in oxides usually puts it 0.2 to 0.7 eV under the highest, and with nitrogen can put it further. Its conduction edge passes over up to as many empty levels that are spread over fewer than ten atoms.", "run_times": ["r²SCAN and HSE06 on the channel's crystal in our DFT code (8 atoms): 8 s on 16 vCPUs (Intel Xeon).", "melt, quench and vibrations of the glass with PET-MAD, 6 runs (115 atoms): 1,170 to 2,497 s each on 4 vCPUs (AMD EPYC, Intel Xeon).", "r²SCAN relaxation of the glass in our DFT code, 6 runs (115 atoms): 179 to 767 s each on 16 vCPUs (Intel Xeon).", "levels of the glass in our DFT code, once with HSE06 and twice with dielectric-dependent PBE0, 6 runs (115 atoms): 615 to 2,242 s each on 16 vCPUs (Intel Xeon).", "melt and quench of the insulator on the channel with PET-MAD, 10 runs (280 atoms): 1,416 to 3,960 s each on 16 vCPUs (AMD EPYC).", "r²SCAN relaxation of the stack in our DFT code, 10 runs (376 atoms): 241 to 422 s each on 16 vCPUs (Intel Xeon)."]}